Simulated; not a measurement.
{"formula": "NaCo2Mo2O10H3", "space_group": "C2/m", "property": "magnetic ground state among collinear orders", "method": {"name": "r²SCAN+U (U = 2.3 eV on Co and 2.7 eV on Mo)", "program": "dft", "known_error": "On oxides and halides with a U in our tests, it told rightly whether a magnet has a net moment or is an antiferromagnet in 158 of 184, missed measured ordered moments by 0.3 μB on average, and gave an order to 10 of 11 that really have none. Its competing phases and elements may have used one too. Put on one zero, their energies agreed within 0.13 meV per atom in nine of ten, but about one magnetic run in fifty ended in another state."}, "notes": ["The moments are spins alone, and a site's is that within a sphere whose radius is about 0.4 of its atom's shortest bond.", "A label such as O1 counts that element's sites, in the structure's order.", "In our tests on oxides, the gap in r²SCAN with a U missed measured ones by 0.5 eV on average, and was about as often too wide as too narrow."], "caution": "Some of these results are doubtful; see the notes after them.", "structure": {"cell": {"a": 9.272, "b": 6.355, "c": 7.626, "beta": 115.71}, "sites": [["Na", "2a", 0, 0, 0], ["Co", "4f", 0.25, 0.25, 0.5], ["Mo", "4i", 0.4192, 0, 0.212], ["O", "4i", 0.1453, 0, 0.5812], ["O", "4i", 0.2617, 0, 0.9812], ["O", "4i", 0.3307, 0, 0.3832], ["O", "8j", 0.0398, 0.2742, 0.2409], ["H", "2c", 0, 0, 0.5], ["H", "4i", 0.178, 0, 0.7217]], "relaxed_in": "r²SCAN+U (U = 2.3 eV on Co and 2.7 eV on Mo)", "starting_structure": "a calculated one from the Open Quantum Materials Database"}, "values": {"magnetic_order": "antiferromagnetic", "kind_of_order_is_decided_in_this_method": true, "net_moment_μB_per_formula_unit": 0.0, "site_moments_μB": {"Co": [2.62, -2.62], "O1": [0.03, -0.03], "O3": [0.04, -0.04]}, "list_of_orders": [{"order": "the ground state's order (spins opposed in none of the Co–Co pairs at 3.18 Å, all at 4.64 Å and all at 7.00 Å)", "energy_meV_per_magnetic_atom": -3.2}, {"order": "spins opposed in none of the Co–Co pairs at 3.18 Å, all at 4.64 Å and none at 7.00 Å", "energy_meV_per_magnetic_atom": -3.2}, {"order": "spins opposed in all of the Co–Co pairs at 3.18 Å, all at 4.64 Å and none at 7.00 Å", "energy_meV_per_magnetic_atom": -2.4}, {"order": "spins opposed in all of the Co–Co pairs at 3.18 Å, all at 4.64 Å and all at 7.00 Å", "energy_meV_per_magnetic_atom": -2.3}, {"order": "parallel spins", "energy_meV_per_magnetic_atom": 0}]}, "ground_state": {"method": "r²SCAN+U", "program": "dft", "energy_above_hull_meV_per_atom": 0}, "notes_on_the_results": {"notes": ["By their coarse meshes of k-points, the list's energies can be several meV off.", "Spins are parallel out to 3.18 Å, and opposed in all of the Co–Co pairs at 4.64 Å and in all at 5.62 Å. The spins form alternating (100) layers, 4.2 Å apart.", "This is the lowest state found from ten collinear starts. The list's distances and energies, per Co, are from rougher runs with fewer k-points, on the structure relaxed from parallel spins. With the full k-points, and relaxed only where that promised a gain, this state lies 3.2 meV per Co below parallel spins. Relaxing this order promised next to no gain, so its structure is the one to which the parallel start relaxed. The list leaves out further states, from −1.7 up.", "The electrons with a U may settle in several states, and this is the lowest that a search found in this cell."]}}